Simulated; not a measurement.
{"series": "Ions by the loss of Br from CBr₃₋ₙIₙ, in the gas", "what_changes": "the number of Br ligands that I replaces, n", "about": "These values are gathered from the members' own records, and the series may have further members that aren't given here. A pair of members is compared in the methods that have both. The methods disagree on it if two put it in opposite orders, each by more than any stated margin, and it's otherwise too close to tell if one is within that margin. Signs are counted likewise. A percentage is null where the mean size is within the margin. Agreement between methods doesn't show that they're right.", "quantities": [{"quantity": "the threshold at 0 K of dissociative attachment, with the electron on what is lost, in eV", "methods_and_checks": ["A threshold is the least energy that an electron has to bring for the parts at rest, with no barrier or resonance calculated, and a negative one means that the step gives out energy. Single points in PySCF, in a triple-zeta basis with diffuse functions (quadruple zeta for CCSD(T)), on ωB97X-D3(BJ) structures, with a shared spin–orbit shift and, unless the value is vertical, zero-point energy. A member may never have been made. Each ion has the lowest form that any start reached. Other isomers weren't searched for, and may lie lower. Thresholds of attachment aren't checked against measurements."], "members": [{"member": "e⁻ + CBr3 → CBr2 + Br⁻", "ωB97M-V": -1.0, "PBE0-D3(BJ)": -0.74, "r²SCAN-D4": -0.85, "B2GP-PLYP-D3(BJ)": -0.87, "CCSD(T)": -1.04}, {"member": "e⁻ + CBr2I → CBrI + Br⁻", "ωB97M-V": -0.87, "PBE0-D3(BJ)": -0.66, "r²SCAN-D4": -0.8, "B2GP-PLYP-D3(BJ)": -0.78, "CCSD(T)": -0.96}, {"member": "e⁻ + CBrI2 → CI2 + Br⁻", "ωB97M-V": -0.78, "PBE0-D3(BJ)": -0.61, "r²SCAN-D4": -0.76, "B2GP-PLYP-D3(BJ)": -0.72, "CCSD(T)": -0.9}], "agreement": {"margin": 0.05, "all methods": {"on_each_member's_sign": {"agree": 3, "disagree": 0}, "on_each_pair's_order": {"agree": 1, "disagree": 0, "too_close_to_tell": 2}}, "PBE0-D3(BJ) against ωB97M-V": {"on_each_member's_sign": {"agree": 3, "disagree": 0}, "on_each_pair's_order": {"agree": 2, "disagree": 0, "too_close_to_tell": 1}, "mean_difference": 0.213, "mean_absolute_difference_as_percent_of_the_mean_size": 24.2, "mean_absolute_difference_in_changes_between_members_as_percent_of_their_mean_size": 40.9}, "r²SCAN-D4 against ωB97M-V": {"on_each_member's_sign": {"agree": 3, "disagree": 0}, "on_each_pair's_order": {"agree": 1, "disagree": 0, "too_close_to_tell": 2}, "mean_difference": 0.08, "mean_absolute_difference_as_percent_of_the_mean_size": 9.1, "mean_absolute_difference_in_changes_between_members_as_percent_of_their_mean_size": 59.1}, "B2GP-PLYP-D3(BJ) against ωB97M-V": {"on_each_member's_sign": {"agree": 3, "disagree": 0}, "on_each_pair's_order": {"agree": 3, "disagree": 0}, "mean_difference": 0.0933, "mean_absolute_difference_as_percent_of_the_mean_size": 10.6, "mean_absolute_difference_in_changes_between_members_as_percent_of_their_mean_size": 31.8}, "CCSD(T) against ωB97M-V": {"on_each_member's_sign": {"agree": 3, "disagree": 0}, "on_each_pair's_order": {"agree": 3, "disagree": 0}, "mean_difference": -0.0833, "mean_absolute_difference_as_percent_of_the_mean_size": 9.4, "mean_absolute_difference_in_changes_between_members_as_percent_of_their_mean_size": 36.4}}}, {"quantity": "the threshold at 0 K of dissociative ionisation, in eV", "methods_and_checks": ["A threshold is the least energy that an electron has to bring for the parts at rest, with no barrier or resonance calculated, and a negative one means that the step gives out energy. Single points in PySCF, in a triple-zeta basis with diffuse functions (quadruple zeta for CCSD(T)), on ωB97X-D3(BJ) structures, with a shared spin–orbit shift and, unless the value is vertical, zero-point energy. A member may never have been made. Each ion has the lowest form that any start reached. Other isomers weren't searched for, and may lie lower. The check that follows covers only the members that are marked as within it. On 16 measured thresholds of dissociative ionisation (of halomethanes, three hydrides and three carbonyls), ωB97M-V is off by a mean of 0.25 eV (2.1%), which passes the limit of 3% that was set beforehand, as do its trends."], "members": [{"member": "e⁻ + CBr3 → CBr2⁺ + Br + 2 e⁻", "ωB97M-V": 11.04, "PBE0-D3(BJ)": 11.15, "r²SCAN-D4": 11.05, "B2GP-PLYP-D3(BJ)": 11.01, "CCSD(T)": 11.06}, {"member": "e⁻ + CBr2I → CBrI⁺ + Br + 2 e⁻", "ωB97M-V": 10.82, "PBE0-D3(BJ)": 10.89, "r²SCAN-D4": 10.78, "B2GP-PLYP-D3(BJ)": 10.75, "CCSD(T)": 10.77}, {"member": "e⁻ + CBrI2 → CI2⁺ + Br + 2 e⁻", "ωB97M-V": 10.64, "PBE0-D3(BJ)": 10.67, "r²SCAN-D4": 10.54, "B2GP-PLYP-D3(BJ)": 10.52, "CCSD(T)": 10.51}], "agreement": {"margin": 0.05, "all methods": {"on_each_member's_sign": {"agree": 3, "disagree": 0}, "on_each_pair's_order": {"agree": 3, "disagree": 0}}, "PBE0-D3(BJ) against ωB97M-V": {"on_each_member's_sign": {"agree": 3, "disagree": 0}, "on_each_pair's_order": {"agree": 3, "disagree": 0}, "mean_difference": 0.07, "mean_absolute_difference_as_percent_of_the_mean_size": 0.6, "mean_absolute_difference_in_changes_between_members_as_percent_of_their_mean_size": 20.0}, "r²SCAN-D4 against ωB97M-V": {"on_each_member's_sign": {"agree": 3, "disagree": 0}, "on_each_pair's_order": {"agree": 3, "disagree": 0}, "mean_difference": -0.0433, "mean_absolute_difference_as_percent_of_the_mean_size": 0.5, "mean_absolute_difference_in_changes_between_members_as_percent_of_their_mean_size": 27.5}, "B2GP-PLYP-D3(BJ) against ωB97M-V": {"on_each_member's_sign": {"agree": 3, "disagree": 0}, "on_each_pair's_order": {"agree": 3, "disagree": 0}, "mean_difference": -0.0733, "mean_absolute_difference_as_percent_of_the_mean_size": 0.7, "mean_absolute_difference_in_changes_between_members_as_percent_of_their_mean_size": 22.5}, "CCSD(T) against ωB97M-V": {"on_each_member's_sign": {"agree": 3, "disagree": 0}, "on_each_pair's_order": {"agree": 3, "disagree": 0}, "mean_difference": -0.0533, "mean_absolute_difference_as_percent_of_the_mean_size": 0.6, "mean_absolute_difference_in_changes_between_members_as_percent_of_their_mean_size": 37.5}}}, {"quantity": "the threshold at 0 K of dissociative attachment, with the electron on what remains, in eV", "methods_and_checks": ["A threshold is the least energy that an electron has to bring for the parts at rest, with no barrier or resonance calculated, and a negative one means that the step gives out energy. Single points in PySCF, in a triple-zeta basis with diffuse functions (quadruple zeta for CCSD(T)), on ωB97X-D3(BJ) structures, with a shared spin–orbit shift and, unless the value is vertical, zero-point energy. A member may never have been made. Each ion has the lowest form that any start reached. Other isomers weren't searched for, and may lie lower. Thresholds of attachment aren't checked against measurements."], "members": [{"member": "e⁻ + CBr3 → CBr2⁻ + Br", "ωB97M-V": 0.35, "PBE0-D3(BJ)": 0.51, "r²SCAN-D4": 0.38, "B2GP-PLYP-D3(BJ)": 0.41, "CCSD(T)": 0.3}, {"member": "e⁻ + CBr2I → CBrI⁻ + Br", "ωB97M-V": 0.29, "PBE0-D3(BJ)": 0.42, "r²SCAN-D4": 0.29, "B2GP-PLYP-D3(BJ)": 0.35, "CCSD(T)": 0.23}, {"member": "e⁻ + CBrI2 → CI2⁻ + Br", "ωB97M-V": 0.24, "PBE0-D3(BJ)": 0.35, "r²SCAN-D4": 0.21, "B2GP-PLYP-D3(BJ)": 0.31, "CCSD(T)": 0.18}], "agreement": {"margin": 0.05, "all methods": {"on_each_member's_sign": {"agree": 3, "disagree": 0}, "on_each_pair's_order": {"agree": 2, "disagree": 0, "too_close_to_tell": 1}}, "PBE0-D3(BJ) against ωB97M-V": {"on_each_member's_sign": {"agree": 3, "disagree": 0}, "on_each_pair's_order": {"agree": 2, "disagree": 0, "too_close_to_tell": 1}, "mean_difference": 0.133, "mean_absolute_difference_as_percent_of_the_mean_size": 45.5, "mean_absolute_difference_in_changes_between_members_as_percent_of_their_mean_size": 45.5}, "r²SCAN-D4 against ωB97M-V": {"on_each_member's_sign": {"agree": 3, "disagree": 0}, "on_each_pair's_order": {"agree": 2, "disagree": 0, "too_close_to_tell": 1}, "mean_difference": 0.0, "mean_absolute_difference_as_percent_of_the_mean_size": 6.8, "mean_absolute_difference_in_changes_between_members_as_percent_of_their_mean_size": 54.5}, "B2GP-PLYP-D3(BJ) against ωB97M-V": {"on_each_member's_sign": {"agree": 3, "disagree": 0}, "on_each_pair's_order": {"agree": 2, "disagree": 0, "too_close_to_tell": 1}, "mean_difference": 0.0633, "mean_absolute_difference_as_percent_of_the_mean_size": 21.6, "mean_absolute_difference_in_changes_between_members_as_percent_of_their_mean_size": 9.1}, "CCSD(T) against ωB97M-V": {"on_each_member's_sign": {"agree": 3, "disagree": 0}, "on_each_pair's_order": {"agree": 2, "disagree": 0, "too_close_to_tell": 1}, "mean_difference": -0.0567, "mean_absolute_difference_as_percent_of_the_mean_size": 19.3, "mean_absolute_difference_in_changes_between_members_as_percent_of_their_mean_size": 9.1}}}]}